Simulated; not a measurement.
{"formula": "Sc3Te2S2", "space_group": "C2/m", "property": "phonon spectrum", "method": {"name": "harmonic phonons by finite displacements in r²SCAN", "program": "The DFT code for the forces and phonopy 4.13 for the interpolation, with our own scripts for the force constants and sums", "known_error": "In our tests on crystals that r²SCAN makes metals without moments, the entropy at 298 K was typically 2% from the measured one and at worst 13% too low (13 crystals), the highest optical frequency at Γ, without any longitudinal shift, typically 4% and at worst 14% (14), and the zone's boundary wasn't tested."}, "notes": ["The force constants are from frozen waves at 14 distinct wavevectors, on a superlattice that is at least 13 Å across.", "The electrons are smeared by 0.15 eV, which weakens any anomaly that comes from the Fermi surface.", "The sums over the modes are given whether or not the crystal survives to each temperature, and leave out anharmonicity, thermal expansion and the electrons' part.", "The k-points can move a metal's low modes far: in our tests a denser mesh raised one by half in one metal, and made a large imaginary one real in another.", "An instability that the Fermi surface causes between the calculated wavevectors could be missed, as could a weak one to a uniform strain.", "The Debye temperature is that of a Debye spectrum with the same mean frequency, and can lie far from the usual one, which rests on the sound waves.", "The dispersion's lines are in the reciprocal axes of the conventional cell, and run from Γ up to the wave that doubles the primitive cell. A point with * is interpolated, which is least sure for the lowest branches, and can make a real mode imaginary.", "Wavevectors q are in the reciprocal axes of the conventional cell.", "The values leave out spin–orbit coupling."], "structure": {"cell": {"a": 12.668, "b": 3.81, "c": 6.984, "beta": 98.27}, "sites": [["Sc", "2a", 0, 0, 0], ["Sc", "4i", 0.2413, 0, 0.7691], ["Te", "4i", 0.1199, 0, 0.3792], ["S", "4i", 0.3714, 0, 0.0984]], "relaxed_in": "r²SCAN", "starting_structure": "a calculated one from the Alexandria database"}, "values": {"has_imaginary_modes": false, "highest_frequency_cm-1": 304, "optical_frequencies_at_gamma_cm-1": [73, 98, 116, 137, 137, 158, 169, 176, 176, 203, 226, 233, 243, 262, 266, 278, 293, 298], "frequencies_at_zone_boundary_cm-1": {"q = (0, 0, 1/2)": [40, 59, 65, 70, 101, 113, 115, 116, 153, 171, 171, 179, 208, 220, 237, 240, 257, 261, 278, 295, 297], "q = (1, 0, 0)": [48, 72, 74, 77, 92, 94, 116, 141, 155, 160, 162, 180, 200, 201, 232, 252, 261, 273, 283, 293, 303], "q = (1, 0, 1/2)": [56, 62, 64, 66, 97, 115, 119, 150, 151, 154, 181, 184, 197, 206, 234, 248, 257, 258, 283, 287, 298], "q = (1/2, 1/2, 1/2)": [86, 92, 97, 98, 107, 116, 154, 159, 161, 164, 188, 191, 205, 211, 228, 242, 262, 272, 281, 285, 287], "q = (1/2, 1/2, 0)": [86, 92, 95, 100, 107, 121, 155, 161, 166, 169, 189, 192, 205, 214, 234, 241, 249, 267, 276, 284, 288]}, "dispersion_cm-1": {"(ζ, 0, 0)": {"ζ = 0": [0, 0, 0, 73, 98, 116, 137, 137, 158, 169, 176, 176, 203, 226, 233, 243, 262, 266, 278, 293, 298], "ζ = 1/4*": [18, 23, 33, 73, 95, 116, 133, 137, 157, 170, 172, 178, 202, 222, 233, 246, 262, 267, 279, 292, 300], "ζ = 1/2": [34, 45, 61, 74, 86, 116, 122, 138, 157, 165, 171, 179, 200, 215, 233, 250, 262, 270, 281, 291, 302], "ζ = 3/4*": [45, 65, 74, 76, 82, 108, 116, 140, 158, 158, 168, 180, 198, 207, 232, 251, 261, 272, 283, 292, 303], "ζ = 1": [48, 72, 74, 77, 92, 94, 116, 141, 155, 160, 162, 180, 200, 201, 232, 252, 261, 273, 283, 293, 303]}, "(0, ζ, 0)": {"ζ = 0": [0, 0, 0, 73, 98, 116, 137, 137, 158, 169, 176, 176, 203, 226, 233, 243, 262, 266, 278, 293, 298], "ζ = 1/4*": [54, 58, 88, 95, 95, 132, 140, 142, 160, 166, 183, 189, 199, 207, 231, 242, 255, 272, 275, 275, 287], "ζ = 1/2": [87, 93, 97, 97, 106, 119, 160, 161, 162, 171, 190, 191, 200, 222, 230, 241, 249, 268, 277, 281, 289], "ζ = 3/4*": [76, 78, 84, 92, 98, 104, 140, 144, 155, 163, 176, 187, 198, 204, 227, 249, 249, 270, 271, 281, 284], "ζ = 1": [48, 72, 74, 77, 92, 94, 116, 141, 155, 160, 162, 180, 200, 201, 232, 252, 261, 273, 283, 293, 303]}, "(0, 0, ζ)": {"ζ = 0": [0, 0, 0, 73, 98, 116, 137, 137, 158, 169, 176, 176, 203, 226, 233, 243, 262, 266, 278, 293, 298], "ζ = 1/8*": [14, 18, 30, 72, 96, 116, 130, 138, 158, 170, 174, 177, 203, 226, 234, 241, 262, 266, 278, 293, 298], "ζ = 1/4*": [26, 34, 58, 70, 90, 116, 118, 137, 156, 171, 173, 178, 204, 225, 236, 239, 262, 264, 278, 293, 298], "ζ = 3/8*": [36, 49, 67, 74, 92, 108, 116, 130, 153, 171, 172, 179, 206, 222, 237, 239, 260, 261, 278, 294, 298], "ζ = 1/2": [40, 59, 65, 70, 101, 113, 115, 116, 153, 171, 171, 179, 208, 220, 237, 240, 257, 261, 278, 295, 297]}}, "density_of_states": {"bin_width_cm-1": 20, "percent_of_modes": [0, 1, 3, 6, 12, 6, 5, 9, 9, 10, 6, 6, 8, 11, 8, 0]}, "mean_frequency_cm-1": 179, "mean_frequency_by_element_cm-1": {"Sc": 185, "Te": 111, "S": 238}, "debye_temperature_of_the_mean_frequency_K": 343, "widest_gap_cm-1": 0, "zero_point_energy_meV_per_atom": 33.2, "vibrational_free_energy_meV_per_atom": {"50 K": 33, "100 K": 29, "200 K": 12, "298 K": -17, "600 K": -146, "1000 K": -377}, "vibrational_entropy_J_per_K_mol_atoms": {"50 K": 3.0, "100 K": 10.3, "200 K": 23.1, "298 K": 32.1, "600 K": 48.9, "1000 K": 61.5}, "isochoric_heat_capacity_J_per_K_mol_atoms": {"50 K": 6.4, "100 K": 14.9, "200 K": 21.4, "298 K": 23.2, "600 K": 24.5, "1000 K": 24.8}, "isochoric_specific_heat_at_298_K_J_per_g_K": 0.358, "mean_on_site_force_constant_N_per_m": {"Sc": 99, "Te": 108, "S": 114}, "rms_displacement_along_one_axis_at_298_K_Å": {"Sc": 0.094, "Te": 0.089, "S": 0.086}, "rms_displacement_along_one_axis_at_0_K_Å": {"Sc": 0.049, "Te": 0.038, "S": 0.05}, "rms_displacement_by_axis_at_298_K_Å": {"Sc": {"a": 0.094, "b": 0.094, "c": 0.093}, "Te": {"a": 0.09, "b": 0.096, "c": 0.082}, "S": {"a": 0.082, "b": 0.083, "c": 0.092}}}, "ground_state": {"method": "r²SCAN", "program": "dft", "energy_above_hull_meV_per_atom": 51, "magnetic_order": "none"}, "notes_on_the_results": {"notes": ["The zone's boundary is listed only where a wave doubles the cell. The softest mode there has 57% of its kinetic energy on Te, 30% on Sc and 14% on S, and moves the atoms mostly along b.", "The spectrum has no gap wider than 6 cm⁻¹."]}, "run_times": {"this_property": ["r²SCAN single point, 135 runs: from 12 s (7 atoms, 640 k-points) to 5.7 min (28 atoms, 160 k-points) on 16 vCPUs, summing to 3.6 h.", "phonopy, phonon spectrum and thermal properties from given force constants (7 atoms): 1 s on 4 vCPUs (Intel Xeon).", "phonopy, phonon density of states from given force constants (7 atoms): 1 s on 4 vCPUs (Intel Xeon).", "phonopy, phonon dispersion from given force constants (7 atoms): 2 s on 4 vCPUs (Intel Xeon).", "Together these used 58 vCPU-hours."]}}